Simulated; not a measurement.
{"formula": "MnCO3", "space_group": "R-3c", "property": "magnetocrystalline anisotropy and orbital moments", "method": {"name": "r²SCAN with spin–orbit coupling, in the projected form, by second variation, without the spins' canting", "program": "dft", "known_error": "On insulators with first-row d³ or high-spin d⁵ ions in our tests, it missed the measured anisotropy by up to 0.35 meV per magnetic atom. On eight of those in the DFT code, second variation missed by up to 0.13 meV, which was half of that crystal's measured value, and gave the wrong sign for one with a tiny anisotropy. r²SCAN has no unique form for spins that can tilt. On 60 random magnets with small cells, in the DFT code but with older PAW data and coarser k-meshes, the spin–orbit part in its multicollinear form, which we trust less, differed from the projected form's by a median of 21%, and had the other sign for 6."}, "notes": ["In the calculated order, spins are opposed in all of the Mn–Mn pairs at 3.80 Å and in none at 4.79 Å. The real crystal's pattern can be another.", "Spin–orbit coupling is added to the collinear state by second variation. In r²SCAN the spin moments within atomic spheres are Mn ±4.28 μB. This calculation leaves out the U, so its moments and gap differ from the ground state's. Without spin–orbit coupling, and on a rough k-mesh, the gap is about 3.6 eV.", "The anisotropy is for 0 K, and includes the dipolar energy.", "The remaining notes are on the crystal's structure and ground state.", "In our tests on oxides of divalent Mn or Ni, the gap in r²SCAN with a U was mostly too narrow, by up to 1.8 eV.", "r²SCAN+U can choose the wrong magnetic order, or give one to a crystal that really has none."], "caution": "Some of these results are doubtful; see the notes after them.", "structure": {"cell": {"a": 4.788, "c": 15.629}, "sites": [["Mn", "6b", 0, 0, 0], ["C", "6a", 0, 0, 0.25], ["O", "18e", 0.2686, 0, 0.25]], "relaxed_in": "r²SCAN+U (U = 1.7 eV on Mn)", "starting_structure": "a measured one from the Crystallography Open Database"}, "values": {"anisotropy_constant_MJ_per_m3": -0.13, "anisotropy_energy_meV_per_magnetic_atom": -0.041, "easy_plane_at_right_angles_to": "c", "direction_is_clear_of_the_known_error": false}, "measured": ["The measured direction of the moments is in the basal plane (quoted by Kikkawa et al., arXiv:2107.08161, 2021).", "A measured direction is that of the real order, which may not be the calculated one, and can change with temperature."], "ground_state": {"method": "r²SCAN+U", "program": "dft", "energy_above_hull_meV_per_atom": 0, "magnetic_order": "antiferromagnetic"}, "notes_on_the_results": {"notes": ["The spins come out lying in the plane at right angles to c. Along c they cost 0.041 meV per magnetic atom more, so K = −0.126 MJ/m³. K is less than semilocal functionals usually miss by in an insulator, so which direction is easier isn't settled.", "In meV per magnetic atom, the energy along a less that along c is made of +0.007 from spin–orbit coupling in second variation and −0.048 from the dipolar fields between the atoms (without a sample's shape). Half the change in each element's spin–orbit energy is Mn +0.008, C +0.000, O +0.000. That splits what two elements cause together equally between them, and would add up to the first part if second order were exact.", "Orbital moments projected on orthogonalised (Löwdin) atomic orbitals are all under 0.002 μB.", "The dipolar part is summed over the spin density of the run without spin–orbit coupling. It leaves out each atom's field on itself, taking an atom to be all the points that lie nearest to it. With touching spheres as the atoms, it would be −0.050 meV per magnetic atom, in place of −0.048.", "In its projected form, r²SCAN sees the spin density only along the direction that is being tested, so a tilt of the spins away from that direction has no exchange field. Symmetry lets the spins cant when they lie along some of these directions. The projected form leaves out the energy of that canting, which can exceed the whole anisotropy, and reverse its sign. Second variation in the multicollinear form, which includes canting but can also give an ion a false anisotropy, above all one of spin ½, would make the whole energy along a less that along c −0.041 meV per magnetic atom, in place of −0.041.", "The finest k-mesh has 864 points, with a smearing of 0.05 eV. The directions are compared by their free energies at that smearing. The PAW data and the cutoff, of 594 eV, are the defaults of the DFT code."]}, "run_times": {"this_property": ["r²SCAN single point (10 atoms, 108 k-points, spin-polarised): 9 s on 4 vCPUs (Intel Xeon).", "NumPy and SciPy, dipolar sum over the spin density: 4 s on 4 vCPUs (Intel Xeon).", "r²SCAN single point with force-theorem magnetic anisotropy, continued from the converged state, 2 runs (10 atoms, 108 k-points, 864-point k-mesh for the non-self-consistent bands, spin-polarised): 72 to 89 s each on 4 vCPUs (Intel Xeon).", "Together these used 12 vCPU-minutes."]}}